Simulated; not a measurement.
{"material": "amorphous Ti₅₀La₂₆Si₂₄ oxide", "nominal_atomic_percent": {"La": 9.06, "O": 65.16, "Si": 8.36, "Ti": 17.42}, "how_its_cells_were_made": "The learned potential PET-MAD-S 1.6 cooled 6 melts of about 100 atoms (starting temperature 3500 to 3900 K) at 78 to 85 K/ps, with its pressure corrected to DFT's, to 45% of their starting temperature, and then to 300 K in a few ps. VASP, in r²SCAN+rVV10 without spin, then relaxed each glass's atoms and volume at 0 K. Springs kept the hot anions from pairing. So fast a quench leaves more disorder than a real glass has, and the composition may really crystallise or unmix.", "cell": "Number 6 of 6. One cell's values scatter about the glass's.", "atoms_in_the_cell": {"La": 8, "O": 64, "Si": 9, "Ti": 17}, "structure": {"method": "A learned potential's quench, last relaxed in r²SCAN+rVV10 by our DFT code.", "cubic_cell_side_angstrom": 10.831, "positions_angstrom": {"La": [[9.69, 3.24, 2.04], [2.68, 7.22, 8.63], [1.0, 1.95, 5.34], [5.55, 4.54, 7.23], [8.06, 10.79, 10.83], [4.94, 1.55, 5.04], [5.32, 8.45, 6.19], [8.39, 6.89, 1.89]], "O": [[4.68, 10.55, 7.21], [6.94, 9.62, 2.08], [8.74, 4.99, 0.41], [9.78, 3.15, 9.36], [4.81, 4.31, 4.81], [10.71, 3.96, 4.41], [3.54, 4.75, 8.52], [1.33, 9.0, 9.82], [7.4, 0.39, 5.2], [9.62, 0.86, 1.39], [1.5, 6.53, 10.79], [9.81, 8.29, 0.67], [7.01, 9.84, 7.64], [9.27, 9.7, 3.26], [1.51, 2.94, 8.77], [9.43, 9.55, 8.81], [7.3, 8.27, 4.7], [7.01, 5.79, 5.49], [1.63, 7.66, 2.21], [5.82, 0.35, 9.94], [1.17, 7.12, 5.24], [9.76, 6.09, 8.92], [2.41, 5.51, 4.03], [7.4, 8.33, 9.75], [3.86, 2.0, 0.79], [2.27, 0.18, 8.44], [2.86, 0.65, 5.79], [5.46, 3.92, 2.38], [2.34, 4.04, 1.85], [0.95, 1.55, 2.89], [0.79, 2.64, 0.48], [9.49, 2.22, 6.76], [6.8, 5.76, 9.25], [1.0, 9.94, 1.63], [3.25, 2.55, 3.54], [9.43, 6.71, 3.96], [9.91, 5.84, 6.26], [0.12, 5.5, 2.3], [2.44, 3.45, 6.4], [3.79, 5.96, 1.85], [3.73, 6.52, 6.27], [0.35, 10.53, 6.81], [5.03, 7.58, 8.7], [3.37, 8.1, 4.26], [7.28, 2.28, 0.68], [1.18, 5.36, 7.81], [7.82, 3.82, 8.08], [3.3, 10.72, 2.69], [7.94, 7.53, 7.34], [5.89, 6.97, 0.47], [5.41, 9.97, 4.26], [5.74, 1.13, 2.64], [7.95, 1.24, 8.7], [5.63, 2.2, 7.3], [7.09, 3.08, 4.81], [4.38, 8.53, 1.85], [6.05, 6.54, 2.98], [0.46, 7.79, 7.62], [8.08, 4.7, 2.96], [2.71, 8.98, 6.84], [9.56, 1.52, 3.98], [9.64, 8.62, 5.72], [1.02, 9.83, 4.24], [10.76, 0.87, 9.56]], "Si": [[3.04, 10.56, 7.11], [6.21, 7.2, 9.72], [8.09, 8.83, 8.29], [0.41, 2.4, 9.79], [2.76, 6.8, 5.01], [2.23, 4.07, 7.85], [8.76, 2.51, 8.18], [10.68, 6.29, 7.61], [5.0, 7.03, 1.85]], "Ti": [[0.51, 10.24, 8.64], [3.77, 4.28, 3.29], [8.5, 4.97, 9.51], [7.61, 9.84, 3.88], [5.65, 2.39, 1.34], [1.83, 5.89, 1.59], [2.35, 2.23, 1.76], [0.14, 5.67, 4.23], [6.61, 4.79, 3.92], [5.11, 10.16, 2.52], [6.1, 0.62, 8.25], [2.31, 9.25, 3.08], [8.38, 1.89, 5.23], [10.59, 0.07, 2.65], [8.49, 7.02, 5.59], [0.48, 8.91, 5.9], [0.72, 8.36, 0.58]]}}, "density": {"method": "The volume that VASP's r²SCAN+rVV10 gave after the learned potential's quench.", "known_error": "It was 4% from the measured density (root mean square) in 45 oxide glasses and dense films.", "g_per_cm3": 4.18}, "thermal_conductivity": {"method": "Calculated by the harmonic theory of Allen and Feldman, in r²SCAN+rVV10 without spin, by our plane-wave PAW DFT code. That relaxed the cell's atoms again at its volume, to 0.003 eV/Å, and found its force constants by perturbation theory, at 500 eV and Γ. They were interpolated to 4×4×4 wavevectors, with the long-ranged forces of the Born charges. A mode's diffusivity sums its couplings to the others by the heat flux, and we gave that sum's delta function a Gaussian's standard deviation of 1.2 meV, which is four spacings of the lower half of the modes. The modes have Bose–Einstein statistics, and the structure is frozen at every temperature. Anharmonicity, the long free paths of sound waves, any electrons' heat and a film's interfaces are left out.", "known_error": "It usually reads low, and it failed its check on films. For about 55 bulk oxide glasses at room temperature, it gave a median 0.8 of the measured value, and 0.65 to 1.1 for eight in ten. About a quarter of those were measured as diffusivities, which we multiplied by our own heat capacities. For 19 oxide and nitride films the median was 0.8 too, but that range was 0.5 to 1.6, and it predicted the changes between one laboratory's films no better than assuming none. In–Zn and In–Ga–Zn oxides read 0.45 to 0.75, and no oxide of Hf or Zr could be checked. Other temperatures are nearly unchecked, and the cold values can be much lower still, as Si₃N₄'s was at 100 K.", "at_300_k_w_per_m_k": 0.837, "along_x_y_and_z_at_300_k_w_per_m_k": [0.898, 0.855, 0.758], "by_temperature_w_per_m_k": {"100 K": 0.408, "150 K": 0.572, "200 K": 0.69, "250 K": 0.775, "300 K": 0.837, "400 K": 0.918, "500 K": 0.966, "600 K": 0.996}}, "dielectric_response": {"method": "Perturbation theory in r²SCAN+rVV10 by our DFT code, on a shifted 2×2×2 mesh, with the ions' part from the harmonic modes at Γ. One soft mode can dominate that part in a cell.", "known_error": "These weren't themselves checked against measurements. In 356 oxide cells both constants were a median 2% above those of a method in VASP, whose static constant erred by about 25% against measured oxides. That one was 1.6 to 1.8 times too high for five of nine films with much La or Zr, and only 0.4 to 0.6 of the four highest measured constants, those of Nb₂O₅, SrTa₂O₆, LaLuO₃ and a bismuth borate.", "electronic_dielectric_constant": 4.05, "static_dielectric_constant": 18.2, "mean_born_charges_e": {"La": 4.34, "O": -2.29, "Si": 3.58, "Ti": 4.67}}, "run_times": ["r²SCAN+rVV10 relaxation, perturbation theory with a field and Allen–Feldman sums in our DFT code (98 atoms): 488 s on 16 vCPUs (AMD EPYC)."]}